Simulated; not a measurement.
{"material": "amorphous Ti₀.₅Y₀.₅O₁.₂₇N₀.₃₂ on monolayer MoS₂", "family": "amorphous insulators on monolayer channels", "design": {"channel": "MoS2", "host": "Y", "guest": "Ti", "share": 0.5, "nitrogen": 0.2}, "what": "one cell of amorphous Ti₀.₅Y₀.₅O₁.₂₇N₀.₃₂", "formula": "Ti20Y20N12O52", "method": "Quenched from the melt with the learned potential PET-MAD, which also gave the vibrations, and relaxed with its cell in r²SCAN (our DFT code). The gap with vibrations is from one snapshot, so its difference from the gap at rest is noisy. A gap is at Γ. It passes over one filled level for every 20 anions, and up to as many empty ones that are spread over fewer than ten atoms. The optical permittivity is from r²SCAN in VASP.", "check_against_measurements": {"summary": "This method failed its check, against 20 barriers for holes by photoemission on MoS₂ and WS₂ of one or more layers. A change of insulator was 1.31 eV off (root mean square), where 0.5 was allowed and predicting no change gives 1.28. The values were 1.0 eV off, and the worst, one each of TiO₂ and ZnO, 2.5 eV. Three changes of channel on silica were 0.95 eV off, against 0.57. Six conduction edges by internal photoemission were from 0.4 eV too low to 1.4 eV too high. These figures are from before hydrogen was tethered to the anions in the melt. The channel's gap, which the barrier for electrons subtracts, is unchecked, as are the density, the permittivity and the bonds.", "properties": {}}, "caveats": ["By our own rule, a cell is partly crystallised if its cations' strongest Bragg peak is over half a perfect crystal's. Glassy ones have 0.15 to 0.4 of it, and some lie between.", "The hybrid's gaps of these glasses can miss those of real films by about 2 eV either way. Silica's is 9.9 eV against a measured 8.9 (Afanas'ev and Stesmans, 2000)."], "quench_ps": 13.8, "partly_crystallised": false, "density_g_cm3": 4.492, "optical_permittivity_zz": 5.026, "gap_ev": {"r2scan": 2.877, "hse06": 3.846, "dielectric_dependent_pbe0": 4.179, "dielectric_dependent_pbe0_with_vibrations": 4.091}, "cations": {"Ti": {"anions_around": 5.3, "median_bond_angstrom": 1.937}, "Y": {"anions_around": 6.75, "median_bond_angstrom": 2.336}}, "largest_force_left_ev_angstrom": 0.024, "structure_from_learned_potential": {"lattice_angstrom": [[11.15, 0.0, 0.0], [0.0, 11.15, 0.0], [0.0, 0.0, 11.15]], "sites_fractional": [["O", 0.4834, 0.8411, 0.5116], ["Ti", 0.4572, 0.3543, 0.9871], ["Ti", 0.6608, 0.0539, 0.5765], ["O", 0.7671, 0.8326, 0.9201], ["Ti", 0.3043, 0.9024, 0.2269], ["O", 0.9773, 0.0527, 0.2577], ["O", 0.7516, 0.7266, 0.5558], ["Ti", 0.6723, 0.5809, 0.6069], ["O", 0.2133, 0.4025, 0.4956], ["O", 0.856, 0.4079, 0.0675], ["Y", 0.2319, 0.2141, 0.0872], ["O", 0.4309, 0.904, 0.763], ["N", 0.7482, 0.1673, 0.0587], ["O", 0.2613, 0.7782, 0.9057], ["Y", 0.0799, 0.0012, 0.4105], ["Ti", 0.98, 0.7549, 0.2586], ["O", 0.8122, 0.6661, 0.314], ["O", 0.2698, 0.2638, 0.2744], ["Ti", 0.3739, 0.8978, 0.9225], ["O", 0.3007, 0.0349, 0.9204], ["O", 0.1064, 0.3818, 0.1244], ["Ti", 0.1979, 0.2431, 0.5598], ["O", 0.2346, 0.0322, 0.1738], ["Y", 0.7796, 0.0563, 0.2542], ["N", 0.9446, 0.8288, 0.7009], ["O", 0.5766, 0.4307, 0.6968], ["O", 0.064, 0.22, 0.4575], ["O", 0.5497, 0.9521, 0.9643], ["O", 0.1077, 0.2606, 0.6923], ["O", 0.8985, 0.4428, 0.3398], ["Y", 0.0591, 0.966, 0.0953], ["Y", 0.9169, 0.2284, 0.9518], ["Y", 0.4224, 0.4375, 0.5691], ["O", 0.4917, 0.356, 0.4057], ["O", 0.6662, 0.9083, 0.2289], ["N", 0.9763, 0.618, 0.1422], ["O", 0.7497, 0.6502, 0.0773], ["Y", 0.4786, 0.526, 0.2864], ["O", 0.2764, 0.8588, 0.404], ["Ti", 0.6999, 0.344, 0.0865], ["Y", 0.9241, 0.1921, 0.6405], ["O", 0.5414, 0.6976, 0.2446], ["O", 0.0186, 0.3939, 0.8871], ["O", 0.5188, 0.691, 0.9318], ["O", 0.2966, 0.6161, 0.225], ["Y", 0.6057, 0.7959, 0.0884], ["Ti", 0.2295, 0.6905, 0.3457], ["O", 0.3422, 0.2743, 0.6527], ["Y", 0.4681, 0.208, 0.2845], ["Y", 0.9118, 0.6022, 0.4783], ["Ti", 0.3861, 0.9797, 0.4744], ["O", 0.901, 0.8466, 0.1487], ["Y", 0.395, 0.1167, 0.7582], ["Y", 0.2091, 0.3957, 0.8189], ["N", 0.143, 0.8155, 0.2321], ["Ti", 0.8707, 0.8749, 0.5542], ["O", 0.5923, 0.5546, 0.4637], ["O", 0.9498, 0.6274, 0.9042], ["Y", 0.6471, 0.7829, 0.3821], ["Y", 0.6116, 0.8125, 0.7845], ["N", 0.3394, 0.6187, 0.4697], ["N", 0.9641, 0.8138, 0.4282], ["O", 0.2766, 0.5168, 0.6863], ["N", 0.5722, 0.1807, 0.8291], ["Y", 0.0986, 0.7321, 0.804], ["Ti", 0.1829, 0.5725, 0.5711], ["O", 0.001, 0.8622, 0.9319], ["O", 0.0357, 0.5704, 0.653], ["Ti", 0.5609, 0.5416, 0.8507], ["O", 0.7242, 0.9544, 0.6961], ["O", 0.4223, 0.0139, 0.3224], ["Ti", 0.8214, 0.533, 0.209], ["Ti", 0.6018, 0.1148, 0.9858], ["Y", 0.107, 0.3712, 0.3255], ["Ti", 0.8781, 0.7268, 0.0181], ["Ti", 0.384, 0.7297, 0.5893], ["Ti", 0.8836, 0.9209, 0.8201], ["O", 0.9159, 0.0839, 0.8081], ["O", 0.2527, 0.0734, 0.5295], ["N", 0.619, 0.4191, 0.9493], ["O", 0.666, 0.1911, 0.3308], ["Ti", 0.0351, 0.4957, 0.0308], ["O", 0.5005, 0.6563, 0.6791], ["N", 0.7168, 0.2105, 0.5944], ["Y", 0.8795, 0.4997, 0.7751], ["N", 0.5076, 0.218, 0.0838], ["N", 0.6731, 0.4385, 0.2226], ["O", 0.171, 0.5545, 0.9504], ["O", 0.386, 0.836, 0.0993], ["Ti", 0.6641, 0.2885, 0.7392], ["O", 0.0687, 0.142, 0.0217], ["O", 0.1032, 0.5934, 0.3991], ["O", 0.7057, 0.615, 0.7805], ["O", 0.4938, 0.0704, 0.5713], ["Y", 0.704, 0.3608, 0.4192], ["O", 0.7296, 0.9632, 0.4567], ["O", 0.4037, 0.4898, 0.8774], ["Y", 0.3367, 0.629, 0.0219], ["O", 0.4094, 0.4471, 0.1103], ["O", 0.3191, 0.2734, 0.9179], ["O", 0.2207, 0.7363, 0.6341], ["O", 0.8197, 0.31, 0.7899], ["O", 0.9437, 0.0271, 0.5468], ["N", 0.7971, 0.4774, 0.5851]]}, "structure_after_r2scan": {"lattice_angstrom": [[11.204, 0.195, 0.156], [0.195, 11.058, -0.16], [0.156, -0.16, 11.152]], "sites_fractional": [["O", 0.4773, 0.8367, 0.5116], ["Ti", 0.4583, 0.3562, 0.9878], ["Ti", 0.6594, 0.054, 0.5853], ["O", 0.7649, 0.8337, 0.9222], ["Ti", 0.2995, 0.8997, 0.2299], ["O", 0.9757, 0.0531, 0.2616], ["O", 0.7495, 0.7246, 0.5574], ["Ti", 0.6751, 0.5782, 0.6057], ["O", 0.2159, 0.4005, 0.498], ["O", 0.8544, 0.4053, 0.0646], ["Y", 0.2344, 0.2064, 0.0812], ["O", 0.4307, 0.9033, 0.7656], ["N", 0.7526, 0.1622, 0.048], ["O", 0.2562, 0.7856, 0.9108], ["Y", 0.0795, 0.9997, 0.4087], ["Ti", 0.9769, 0.7555, 0.2563], ["O", 0.8127, 0.6672, 0.3148], ["O", 0.2743, 0.2628, 0.2676], ["Ti", 0.3729, 0.8984, 0.9246], ["O", 0.3024, 0.0418, 0.9295], ["O", 0.1108, 0.3827, 0.1228], ["Ti", 0.198, 0.2439, 0.5615], ["O", 0.228, 0.0307, 0.1808], ["Y", 0.7813, 0.05, 0.2466], ["N", 0.9431, 0.8268, 0.7012], ["O", 0.5784, 0.4292, 0.6958], ["O", 0.0663, 0.2206, 0.4595], ["O", 0.5483, 0.9508, 0.9641], ["O", 0.1043, 0.2621, 0.6936], ["O", 0.8987, 0.4419, 0.333], ["Y", 0.0595, 0.965, 0.0956], ["Y", 0.9229, 0.2283, 0.9447], ["Y", 0.4242, 0.4362, 0.5723], ["O", 0.49, 0.3549, 0.4035], ["O", 0.6637, 0.9069, 0.2319], ["N", 0.9749, 0.6184, 0.142], ["O", 0.7485, 0.654, 0.0798], ["Y", 0.4768, 0.5295, 0.2903], ["O", 0.272, 0.8612, 0.4048], ["Ti", 0.7007, 0.3418, 0.0842], ["Y", 0.9255, 0.1972, 0.6336], ["O", 0.5389, 0.7012, 0.2517], ["O", 0.0221, 0.3948, 0.8854], ["O", 0.5163, 0.6912, 0.9318], ["O", 0.3014, 0.626, 0.2269], ["Y", 0.5974, 0.7957, 0.0935], ["Ti", 0.2255, 0.6924, 0.3509], ["O", 0.3378, 0.2775, 0.6598], ["Y", 0.4701, 0.2036, 0.282], ["Y", 0.9138, 0.5999, 0.4751], ["Ti", 0.3858, 0.9794, 0.4745], ["O", 0.8996, 0.8528, 0.1504], ["Y", 0.3952, 0.1193, 0.7639], ["Y", 0.2139, 0.3942, 0.8151], ["N", 0.1401, 0.8156, 0.2329], ["Ti", 0.8713, 0.8746, 0.556], ["O", 0.5958, 0.5469, 0.4646], ["O", 0.9486, 0.6288, 0.905], ["Y", 0.6481, 0.7836, 0.3844], ["Y", 0.6154, 0.8109, 0.7884], ["N", 0.3392, 0.6179, 0.4704], ["N", 0.9644, 0.8084, 0.4288], ["O", 0.2742, 0.5225, 0.6891], ["N", 0.5762, 0.1759, 0.8231], ["Y", 0.0978, 0.7318, 0.808], ["Ti", 0.1834, 0.5734, 0.5716], ["O", 0.9957, 0.8664, 0.9315], ["O", 0.0339, 0.5714, 0.6501], ["Ti", 0.5602, 0.5391, 0.8495], ["O", 0.7242, 0.9542, 0.7028], ["O", 0.4198, 0.0111, 0.3215], ["Ti", 0.8208, 0.5316, 0.2071], ["Ti", 0.6069, 0.1117, 0.9794], ["Y", 0.1121, 0.3701, 0.3253], ["Ti", 0.8723, 0.7324, 0.0184], ["Ti", 0.3815, 0.7298, 0.5939], ["Ti", 0.8808, 0.9248, 0.8205], ["O", 0.9193, 0.0846, 0.8001], ["O", 0.2522, 0.0741, 0.5323], ["N", 0.6202, 0.417, 0.9466], ["O", 0.6677, 0.1928, 0.319], ["Ti", 0.0393, 0.4948, 0.0293], ["O", 0.4978, 0.6542, 0.6783], ["N", 0.7168, 0.21, 0.5931], ["Y", 0.883, 0.5014, 0.7726], ["N", 0.5118, 0.219, 0.0799], ["N", 0.6742, 0.4412, 0.2212], ["O", 0.1719, 0.557, 0.9497], ["O", 0.3854, 0.8359, 0.0982], ["Ti", 0.6668, 0.289, 0.7422], ["O", 0.0694, 0.1403, 0.0223], ["O", 0.1069, 0.5863, 0.3985], ["O", 0.7043, 0.6132, 0.7795], ["O", 0.4924, 0.0686, 0.5717], ["Y", 0.7047, 0.3612, 0.4138], ["O", 0.729, 0.9621, 0.4617], ["O", 0.4052, 0.4882, 0.8765], ["Y", 0.3332, 0.6323, 0.023], ["O", 0.4112, 0.4541, 0.111], ["O", 0.3236, 0.2746, 0.9176], ["O", 0.2159, 0.7401, 0.6367], ["O", 0.8222, 0.3128, 0.7873], ["O", 0.9425, 0.0253, 0.5463], ["N", 0.8018, 0.4726, 0.5814]]}, "run_times": ["r²SCAN and HSE06 on the channel in our DFT code, 2 runs (3 to 12 atoms): 8 to 30 s each on 16 vCPUs (AMD EPYC, Intel Xeon).", "melt, quench and vibrations of the glass with PET-MAD, 6 runs (104 atoms): 1,486 to 3,245 s each on 4 vCPUs (AMD EPYC).", "r²SCAN relaxation of the glass in our DFT code, 6 runs (104 atoms): 222 to 560 s each on 16 vCPUs (AMD EPYC).", "levels of the glass in our DFT code, once with HSE06 and twice with dielectric-dependent PBE0, 6 runs (104 atoms): 264 to 636 s each on 16 vCPUs (AMD EPYC, Intel Xeon).", "melt and quench of the film with PET-MAD, 16 runs (126 atoms): 1,068 to 2,293 s each on 4 vCPUs (AMD EPYC, Intel Xeon).", "relaxation of the sheet on the film with PET-MAD and D3, 16 runs (162 atoms): 354 to 714 s each on 4 vCPUs (AMD EPYC, Intel Xeon).", "r²SCAN+rVV10 relaxation of the stack in our DFT code, 16 runs (162 atoms): 73 to 143 s each on 16 vCPUs (AMD EPYC, Intel Xeon)."]}